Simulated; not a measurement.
{"formula": "Ba(BrO3)2", "space_group": "Fdd2", "property": "lattice thermal conductivity", "of": {"temperature_K": 600}, "method": {"name": "the phonons' Boltzmann equation by relaxation times, with three-phonon and isotope scattering, and wave-like tunnelling between branches, on forces from r²SCAN", "program": "The DFT code and phono3py 4.13, with our own scripts for the force constants", "known_error": "In our tests near 300 K, some in PBEsol, crystals that were too anharmonic for this method or had imaginary modes came out at 0.3 to 4 times the measured value."}, "notes": ["The crystal is taken as perfectly ordered, and any mixing of its elements on one kind of site, as in a solid solution, would usually lower the conductivity, and greatly if their masses differ widely.", "An element's sites are numbered in the order in which the structure lists them.", "The remaining notes are on the crystal's structure and ground state.", "A real form can lie above another if it is made at high pressure or temperature. DFT can also misrank two forms, as r²SCAN puts rutile above anatase, and hcp Co above bcc.", "The gap in r²SCAN is typically 20 to 30% too narrow, by our tests."], "caution": "Some of these results are doubtful; see the notes after them.", "structure": {"cell": {"a": 12.192, "b": 13.639, "c": 7.847}, "sites": [["Ba", "8a", 0, 0, 0], ["Br", "16b", 0.0549, 0.2298, 0.6935], ["O", "16b", 0.023, 0.3672, 0.235], ["O", "16b", 0.0386, 0.1916, 0.1206], ["O", "16b", 0.1241, 0.4476, 0.7738]], "relaxed_in": "r²SCAN", "starting_structure": "a calculated one from the Materials Project"}, "values": {"conductivity_W_per_m_K": null}, "ground_state": {"method": "r²SCAN", "program": "dft", "energy_above_hull_meV_per_atom": 131, "magnetic_order": "none"}, "notes_on_the_results": {"notes": ["The conductivity isn't settled, since the fitted force constants give imaginary phonons, among them one of 0.7i cm⁻¹ at Γ, with 78% of its kinetic energy on O (65% on O3 and 11% on O2) and 21% on Br, which may be the fit's error or a real instability.", "With the imaginary modes simply left out, phono3py gives 0.58 W/(m K) at 600 K, as a mean over directions, with principal values from 0.53 to 0.64. That is by relaxation times and tunnelling, and without four-phonon scattering. It may be far off, and counts as no value. In our test in DFT, five real crystals with modes of up to 110i cm⁻¹ came out at 0.3 to 1.9 times their measured conductivities.", "In its harmonic spectrum, by frozen waves, a mode at Γ or on the zone's boundary is too soft, beside the calculation's noise, to be sure of its frequency or that it's real.", "The remaining notes are on the crystal's structure and ground state.", "Another structure of this formula, a measured one (COD 7222997) in space group C2/c, lies 12 meV per atom below the crystal."]}, "run_times": {"this_property": ["Drawing of randomly displaced supercells: 2 s on 4 vCPUs (AMD EPYC).", "r²SCAN single point, 46 runs: from 5 s (72 atoms, 4 k-points) to 25 s (90 atoms, 4 k-points) on 16 vCPUs, summing to 8.5 min.", "r²SCAN single point, 36 runs: from 13 s (54 atoms, 2 k-points) to 48 s (72 atoms, 2 k-points) on 4 vCPUs (Intel Xeon), summing to 15 min.", "r²SCAN DFPT permittivity and Born charges with their ground state (18 atoms, 32 k-points, further k-points of its own for the field's response): 21 s on 16 vCPUs (Intel Xeon).", "phono3py, harmonic phonons, after a fit of force constants to given forces (18 atoms, 420 q-points): 79 s on 16 vCPUs (Intel Xeon).", "phono3py, phonon Boltzmann transport by relaxation times with three-phonon scattering, after a fit of force constants to given forces (18 atoms, 420 q-points): 2.6 min on 16 vCPUs (Intel Xeon).", "Together these used 4.4 vCPU-hours."]}}